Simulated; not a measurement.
{"formula": "C8H4Cl12CuN6", "space_group": "P-1", "property": "band gap", "method": {"name": "HSE06, without phonons or spin–orbit coupling", "program": "dft", "known_error": "In our tests on 44 magnetic insulators of 3d metals, HSE06 missed the measured gap, mostly an edge of absorption, by 0.7 eV on average, and was usually too wide."}, "notes": ["The least direct gap is taken within one spin.", "HSE06's band edges were sought on its k-mesh, at points where the ground state's bands lie at or near their edges, and where its own levels pointed to a narrower gap. So a place that symmetry doesn't fix is usually taken from those bands, and is only rough.", "Excitations within a partly filled d shell can absorb light far below this gap.", "Coordinates of k are in the reciprocal axes of the conventional cell.", "The remaining notes are on the crystal's structure and ground state.", "r²SCAN+rVV10 can choose the wrong magnetic order, or give one to a crystal that really has none."], "caution": "The crystal's structure or ground state is in some doubt; see the notes after the results.", "values": {"band_gap_eV": 3.84, "gap_type": "between opposite spins", "valence_top_at": "zone-boundary point k = (−0.5, 0.5, 0.5)", "conduction_bottom_at": "zone-boundary point k = (−0.5, 0.5, 0.5)", "least_direct_gap_eV": 3.95, "least_direct_gap_at": "near k = (0.19, −0.15, 0.24)", "sizes_of_the_largest_moments_within_atomic_spheres_μB": {"Cu": 0.7}}, "structure": {"cell": {"a": 5.884, "b": 8.946, "c": 10.676, "alpha": 98.54, "beta": 99.18, "gamma": 103.54}, "sites": [["Cu", "1a", 0, 0, 0], ["C", "2i", 0.1482, 0.7469, 0.6576], ["C", "2i", 0.17, 0.8743, 0.7777], ["C", "2i", 0.3979, 0.1205, 0.8825], ["C", "2i", 0.4095, 0.7383, 0.1369], ["N", "2i", 0.0217, 0.8505, 0.8551], ["N", "2i", 0.3038, 0.1322, 0.9846], ["N", "2i", 0.3425, 0.0021, 0.7828], ["H", "2i", 0.0935, 0.2582, 0.1689], ["H", "2i", 0.3833, 0.2331, 0.0501], ["Cl", "2i", 0.028, 0.8154, 0.5206], ["Cl", "2i", 0.0456, 0.4365, 0.3362], ["Cl", "2i", 0.1776, 0.7992, 0.1997], ["Cl", "2i", 0.2821, 0.5985, -0.0088], ["Cl", "2i", 0.4337, 0.7187, 0.6451], ["Cl", "2i", 0.441, 0.352, 0.7486]], "relaxed_in": "r²SCAN+rVV10", "starting_structure": "a measured one from the Crystallography Open Database"}, "ground_state": {"method": "r²SCAN+rVV10", "program": "dft", "energy_above_hull_meV_per_atom": 197, "band_gap_eV": 1.76, "magnetic_order": "ferromagnetic", "kind_of_order_is_decided_in_this_method": false}, "notes_on_the_results": {"notes": ["The valence top is in the majority spin, and the conduction bottom in the other.", "The remaining notes are on the crystal's structure and ground state.", "The magnetic order is undecided, since the lowest states are too close to rank with confidence."]}, "run_times": {"this_property": ["HSE06 single point with band energies (31 atoms, 16 k-points, bands at 5 k-points, spin-polarised): 48 s on 32 vCPUs (Intel Xeon)."]}}